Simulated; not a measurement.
{"fragment": "Ru(acac)3", "formula": "RuC15H21O6", "covered_by": "acac*, 2 in the cell, or 1.3 a nm²", "abbreviations": {"acac": "acetylacetonate, C5H7O2"}, "face": "Ru(0001)", "about": "Part of a network of reactions for the thermal atomic layer deposition of Ru on itself. The slab was cut from the crystal at rev-vdW-DF2's lattice (a = 2.711, c = 4.276 Å), and is 6.4 Å thick, with its lowest 50% of atoms held. In rev-vdW-DF2's tests of this slab with Cl, CO and an adatom, a finer k-mesh than the energies' moved an energy of adsorption by up to 0.01 eV (0.5%), a wider cell (where the site was the same) by 0.01 eV (0.6%), and more held layers by 0.07 eV (3.3%), where the percentages are of those energies' mean size.", "method": "Plane-wave PAW DFT in our DFT code. rev-vdW-DF2 made the structures and vibrations, from starts that learned potentials proposed, and r²SCAN+rVV10, optB88-vdW and RPBE are single points on those structures. optB88-vdW is close kin to rev-vdW-DF2, so their agreement shows little. RPBE has no dispersion, so it binds large fragments too weakly, to the slab and to each other. A star marks what is adsorbed. Energies are electronic, with no zero-point energy unless they say so. PET-MAD ran with D3 dispersion. The slab is Ru100, with its lowest 50 atoms held, in a cell of 1.59 nm² by 27.5 Å, with a dipole correction. Its k-mesh is 2×2 shifted for structures and 3×3 shifted for energies, which are extrapolated from a Gaussian smearing of 0.2 eV. Each energy had a search for lower electronic states. rev-vdW-DF2's also tested for a magnet, and the other methods have spin only where it found one. In a bond or a structure the slab's atoms are marked (s) and the layer's (l), and z is from the slab's highest atom under the layer alone. Atoms count as bonded within 1.22 times the sum of their covalent radii plus 0.1 Å, and hollows of different stacking aren't told apart. Wavenumbers are with the slab held still, so by the reduced mass the stretch of a bond to one of its atoms is too low, by up to about half where that atom is much the lighter. The layer is held still too, so the stretch of a heavy atom's bond to one of its light atoms can be several times too low. The layer's copies are spectators, and whatever the equation names is added to them. Every structure has that same count, which stay whole on the slab but are arranged anew, and its energy is taken against the layer alone, as its own search arranged it, which needn't be the lowest way. What is added can squeeze the spectators into the rest of a small cell, which can cost more than on a wide face at this coverage. Only a metal atom that is added, bare or in a complex, may bond to spectators, and not if one of its ligands is their like. Any other bond to one counts as another species, and so as another step. Whether such a layer would form, or last at a process's temperature, isn't tested here.", "the_layer_alone_in_rev-vdW-DF2": {"copies_by_their_bonds": {"C to 1 Ru (×2); C to 2 Ru; O to 2 Ru (×2)": 2}}, "known_errors": ["Against 9 binding energies of H, O and small molecules on Ru, Rh and Ir, derived from measurements, the mean absolute error was 0.33 eV (29% of the mean size) in rev-vdW-DF2, 0.49 (43%) in r²SCAN+rVV10, 0.33 (29%) in optB88-vdW and 0.29 (25%) in RPBE. In rev-vdW-DF2, all of them were too strong. RPBE's error is mostly that of NH₃ and two alkanes, which it binds too weakly or not at all. In rev-vdW-DF2, 7 differences between them of over 0.2 eV (0.61 on average) were 25% off, and 100% had the right sign. So rev-vdW-DF2 missed our pass mark (0.2 eV and 25%, with differences under 50% off and 85% right in sign). Trends between faces are barely tested. No measured case had a halogen, a precursor or a large ligand, or was on Mo or a compound.", "In all 26 whole reactions that were checked against tabulated enthalpies (of metal halides, carbonyls and RuO₄), all four methods put the way from the gaseous precursor to the film too far uphill, by a mean 1.6 to 1.9 eV a molecule (47% to 57% of the mean size). Their spread doesn't show this error, and how it's shared among the steps is unknown.", "That check is of clean faces. Among spectators only two values were checked, water's binding among O on Ru and CO's barrier to burning among O on Rh (with 0.44 of a layer, against the measured 0.5), and the mean absolute error was 0.18 eV (20% of the mean size) in rev-vdW-DF2, 0.33 (37%) in r²SCAN+rVV10, 0.18 (21%) in optB88-vdW and 0.27 (30%) in RPBE. These are too few for a pass.", "A lower arrangement may exist. A fragment that is no step's reactant has seldom had such a start.", "Of 161 random states and tops on covered faces, a search twice as long from another seed found one lower by over 0.1 eV for 29 (18%), by 1.12 eV at most, and only a higher one for 25. It found one for 1 of the 2 that had none.", "In 14 random cases with no spin in the narrower cells, VASP's r²SCAN+rVV10 gave the saddles' heights over their two ends within 0.008 eV of this program's on average (1.0% of their mean size), and 0.04 eV at worst."], "search": "The learned potential PET-MAD relaxed 56 starts, and then 32 changes to the lowest. The starts brought the free molecule down onto the layer or into a hole in it, or took its poses from the clean face, so a lower form may lie behind a barrier. Another learned potential relaxed the lowest again. DFT relaxed 5 of the proposed structures. The given state is from one that was taken from the path of a step.", "reaction": "Ru(acac)3(g) → Ru(acac)3*", "its_energy_eV": {"covered": {"rev-vdW-DF2": -2.32, "r²SCAN+rVV10": -2.99, "optB88-vdW": -2.41, "RPBE": 2.32, "range": "5.31 eV, 212% of their mean size (0.67 eV without RPBE)", "signs": "differ, but only by RPBE's"}, "clean": {"rev-vdW-DF2": -3.3, "r²SCAN+rVV10": -3.88, "optB88-vdW": -3.23, "RPBE": 1.01}}, "rise_from_the_clean_face_eV": {"rev-vdW-DF2": 0.98, "r²SCAN+rVV10": 0.89, "optB88-vdW": 0.82, "RPBE": 1.31, "range": "0.49 eV, 49% of their mean size (0.16 eV without RPBE)", "signs": "agree"}, "in_rev-vdW-DF2": {"bonded": "C to 1 Ru (×6); H to 1 Ru; O to 1 Ru (×3)", "bonded_on_the_clean_face": "Ru to 1 Ru; C to 1 Ru (×5); O to 1 Ru (×3)", "bonds_to_the_slab_Å": {"C2–Ru(s)": [2.4], "H4–Ru(s)": [1.85], "C6–Ru(s)": [2.34], "O7–Ru(s)": [2.08], "C8–Ru(s)": [2.17], "C10–Ru(s)": [2.47], "O15–Ru(s)": [2.15], "C34–Ru(s)": [2.22], "O35–Ru(s)": [2.03], "C36–Ru(s)": [2.2]}, "own_bonds_Å": {"C2–H4": 1.19, "C2–C6": 1.48, "Ru1–O7": 2.05, "C6–O7": 1.37, "C6–C8": 1.45, "C8–C10": 1.42, "C10–C11": 1.5, "Ru1–O15": 2.1, "C10–O15": 1.36, "C16–C20": 1.51, "Ru1–O21": 2.0, "C20–O21": 1.28, "C20–C22": 1.41, "C22–C24": 1.4, "C24–C25": 1.51, "Ru1–O29": 2.02, "C24–O29": 1.29, "C30–C34": 1.52, "Ru1–O35": 2.06, "C34–O35": 1.43, "C34–C36": 1.51, "C36–C38": 1.45, "C38–C39": 1.5, "Ru1–O43": 2.03, "C38–O43": 1.27}, "bader_charge_e": -1.07, "bader_charges_e": {"Ru1": 1.46, "C2": -0.05, "C6": 0.46, "O7": -1.03, "C8": -0.1, "C10": 0.5, "C11": -0.01, "O15": -1.04, "C16": 0.02, "C20": 0.75, "O21": -1.06, "C22": -0.07, "C24": 0.72, "C25": 0.02, "O29": -1.08, "C30": 0.03, "C34": 0.33, "O35": -0.98, "C36": -0.17, "C38": 0.78, "C39": 0.01, "O43": -1.07}, "work_function_eV": {"the_layer_alone": 4.42, "with_it": 3.66}, "wavenumbers_cm-1": "34 52 54 61 68 77 90 100 119 121 134 154 167 175 183 195 201 206 216 232 241 243 249 255 261 269 270 283 293 300 310 315 333 372 375 392 425 436 439 449 459 469 510 532 532 545 568 596 609 611 637 643 668 677 762 782 787 811 855 866 896 924 929 930 935 972 974 995 1001 1002 1008 1009 1012 1014 1015 1041 1106 1122 1159 1178 1183 1194 1258 1270 1283 1298 1326 1335 1336 1342 1347 1363 1382 1395 1397 1408 1414 1417 1419 1422 1425 1440 1447 1469 1471 1500 1515 1554 1998 2691 2764 2907 2913 2927 2944 2947 2975 2994 2996 2998 3005 3011 3025 3040 3042 3044 3049 3057 3099", "to_the_nearest_spectators_Å": ["H14–H(l) 1.85", "H9–O(l) 2.24"], "structure_Å": "Ru1 0.00 0.00 2.96; C2 1.66 -3.69 2.40; H3 2.58 -3.89 2.95; H4 1.69 -4.57 1.59; H5 0.75 -3.97 2.95; C6 1.59 -2.29 1.91; O7 0.34 -1.73 1.90; C8 2.76 -1.46 2.07; H9 3.65 -1.96 2.46; C10 2.80 -0.03 2.06; C11 4.04 0.62 2.60; H12 4.86 -0.09 2.73; H13 3.77 1.10 3.56; H14 4.39 1.47 1.96; O15 1.72 0.79 2.06; C16 0.24 3.26 5.72; H17 -0.81 3.31 6.05; H18 0.38 4.03 4.95; H19 0.90 3.47 6.58; C20 0.51 1.90 5.12; O21 -0.24 1.61 4.12; C22 1.50 1.07 5.67; H23 2.04 1.45 6.54; C24 1.80 -0.24 5.27; C25 2.80 -1.06 6.04; H26 2.31 -1.97 6.43; H27 3.25 -0.51 6.87; H28 3.60 -1.40 5.35; O29 1.27 -0.85 4.27; C30 -3.48 1.28 3.14; H31 -3.38 2.37 3.07; H32 -2.96 0.96 4.07; H33 -4.54 1.00 3.22; C34 -2.84 0.58 1.96; O35 -1.46 0.97 1.87; C36 -3.00 -0.92 2.00; H37 -4.08 -1.20 2.02; C38 -2.35 -1.67 3.05; C39 -2.81 -3.06 3.40; H40 -1.95 -3.74 3.47; H41 -3.50 -3.46 2.65; H42 -3.31 -3.05 4.39; O43 -1.41 -1.20 3.78; Ru(s) 1.65 -3.63 -0.01; Ru(s) 0.24 -1.30 -0.13; Ru(s) 3.03 -1.25 -0.08; Ru(s) 1.65 1.09 -0.07; Ru(s) -3.74 1.07 -0.01; Ru(s) -1.10 1.08 -0.11; Ru(s) -2.46 -1.31 -0.10; H(l) 5.33 2.82 2.81; O(l) 4.94 -3.70 1.90"}, "run_times": ["a search for a fragment's layers with the learned potential PET-MAD (226 atoms): 8,138 s on 16 vCPUs (AMD EPYC).", "anneals by molecular dynamics, and relaxations with a learned potential, and not DFT (128 atoms): 117 s on one shared H100.", "relaxations with a learned potential, and not DFT, 2 runs (128 to 171 atoms): 2 to 4 s each on one shared H100.", "rev-vdW-DF2 relaxation of a slab in our DFT code, 9 runs (128 to 171 atoms): 209 to 5,817 s each on 16 vCPUs (AMD EPYC, Intel Xeon).", "rev-vdW-DF2 single point on a slab in our DFT code, with a search for lower electronic states, 2 runs (128 atoms): 76 to 929 s each on 16 vCPUs (AMD EPYC).", "a search for a fragment's poses with the learned potential PET-MAD (143 atoms): 813 s on 16 vCPUs (AMD EPYC).", "a search for a fragment's poses among spectators with the learned potential PET-MAD (171 atoms): 1,771 s on 16 vCPUs (Intel Xeon).", "r²SCAN+rVV10 single point on a slab in our DFT code, with a search for lower electronic states, 2 runs (128 to 171 atoms): 484 to 712 s each on 16 vCPUs (AMD EPYC, Intel Xeon).", "optB88-vdW single point on a slab in our DFT code, with a search for lower electronic states, 2 runs (128 to 171 atoms): 130 to 168 s each on 16 vCPUs (AMD EPYC).", "RPBE single point on a slab in our DFT code, with a search for lower electronic states, 2 runs (128 to 171 atoms): 99 to 120 s each on 16 vCPUs (AMD EPYC).", "a run of our DFT code that needed more memory (171 atoms): 1,027 s on 16 vCPUs (Intel Xeon).", "rev-vdW-DF2 single point on a slab in our DFT code, with a search for lower electronic states (171 atoms): 635 s on 32 vCPUs (AMD EPYC).", "rev-vdW-DF2 force constants of an adsorbate by finite differences in our DFT code, 8 runs (171 atoms): 1,312 to 3,085 s each on 16 vCPUs (AMD EPYC, Intel Xeon)."]}